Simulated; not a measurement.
{"formula": "YAgTe2", "space_group": "P-42_1m", "property": "Seebeck coefficient against doping and temperature", "of": {"carriers": "electrons"}, "method": {"name": "Boltzmann equation at a constant relaxation time, on r²SCAN's bands with spin–orbit coupling and without rVV10", "program": "The DFT code and BoltzTraP2 26.3.1", "known_error": "In our only tests with gaps over 1 eV in r²SCAN, on three oxides and TiCoSb, whose gaps reach 2.2 eV, it fell short of all 14 measured coefficients, typically by a third."}, "notes": ["BoltzTraP2 interpolated the bands from 171 k-points that symmetry leaves distinct, and misses further points near the edges by about 2 meV.", "Each mass is that of one parabolic band with as many electrons and the same conductivity or Seebeck coefficient. Those are of the electrons alone, and count the undoped crystal's own among them.", "The values without an axis are for grains of all orientations side by side.", "While one sign of carrier conducts, the coefficient depends on how the relaxation time changes with energy, and not on its length. The second set of values has scattering in proportion to the density of states, which in doped crystals missed measurements by more, nearly always falling short, and sometimes had the wrong sign.", "Doping only moves the Fermi level in the static crystal's bands, which is crude at 10²¹ per cm³. Phonon drag and polarons are left out, and whether the crystal can be so doped or so heated isn't calculated.", "The remaining notes are on the crystal's structure and ground state.", "r²SCAN+rVV10 puts Cu's and Ag's filled d levels too high, so such a compound's gap is typically 0.6 to 1.1 eV too narrow, and can close."], "caution": "Some of these results are doubtful; see the notes after them.", "structure": {"cell": {"a": 7.114, "c": 4.633}, "sites": [["Ag", "2a", 0, 0, 0], ["Y", "2c", 0, 0.5, 0.2001], ["Te", "4e", 0.2026, 0.7026, 0.7129]], "relaxed_in": "r²SCAN+rVV10", "starting_structure": "a calculated one from the Materials Project"}, "values": {"net_doping_per_cm3": [1e+18, 1e+19, 1e+20, 1e+21], "seebeck_coefficient_microvolt_per_K": {"300 K": [-452, -262, -129, -56], "600 K": [-598, -403, -228, -105], "900 K": [-654, -486, -298, -143]}, "seebeck_coefficient_with_scattering_by_density_of_states_microvolt_per_K": {"300 K": [-375, -185, -54, -3], "600 K": [-492, -298, -132, -28], "900 K": [-527, -372, -190, -55]}, "seebeck_coefficient_by_axis_microvolt_per_K": {"a": {"300 K": [-444, -252, -108, -66], "600 K": [-578, -383, -212, -116], "900 K": [-631, -479, -295, -155]}, "c": {"300 K": [-462, -274, -148, -49], "600 K": [-615, -420, -240, -97], "900 K": [-672, -491, -300, -134]}}, "conductivity_over_relaxation_time_1e18_per_ohm_m_s": {"300 K": [0.05, 0.48, 4.0, 39], "600 K": [0.042, 0.42, 4.0, 38], "900 K": [0.04, 0.39, 3.8, 36]}, "conductivity_over_relaxation_time_by_axis_1e18_per_ohm_m_s": {"a": {"300 K": [0.04, 0.38, 2.8, 23], "600 K": [0.029, 0.28, 2.6, 23], "900 K": [0.026, 0.25, 2.4, 22]}, "c": {"300 K": [0.072, 0.69, 6.2, 72], "600 K": [0.068, 0.68, 6.8, 68], "900 K": [0.068, 0.67, 6.7, 62]}}, "undoped_seebeck_coefficient_microvolt_per_K": {"600 K": 144, "900 K": 73}, "undoped_seebeck_coefficient_with_scattering_by_density_of_states_microvolt_per_K": {"600 K": 333, "900 K": 236}, "undoped_seebeck_coefficient_by_axis_microvolt_per_K": {"a": {"600 K": 352, "900 K": 256}, "c": {"600 K": -150, "900 K": -165}}, "undoped_conductivity_over_relaxation_time_1e18_per_ohm_m_s": {"600 K": 0.00016, "900 K": 0.01}, "undoped_conductivity_over_relaxation_time_by_axis_1e18_per_ohm_m_s": {"a": {"600 K": 0.00014, "900 K": 0.0089}, "c": {"600 K": 0.0002, "900 K": 0.014}}, "undoped_carriers_of_each_sign_per_cm3": {"600 K": 1600000000000000.0, "900 K": 1.2e+17}, "fermi_level_above_the_conduction_band_bottom_eV": {"300 K": [-0.07, -0.01, 0.08, 0.29], "600 K": [-0.21, -0.09, 0.05, 0.27], "900 K": [-0.38, -0.2, -0.01, 0.24]}, "conductivity_mass_in_electron_masses": {"300 K": [0.56, 0.58, 0.71, 0.71], "600 K": [0.67, 0.68, 0.71, 0.74], "900 K": [0.72, 0.72, 0.74, 0.79]}, "seebeck_mass_in_electron_masses": {"300 K": [0.73, 0.75, 1.1, 1.9], "600 K": [1.1, 1.1, 1.3, 1.9], "900 K": [1.5, 1.5, 1.5, 1.9]}, "highest_power_factor_over_relaxation_time_1e10_W_per_m_K2_s": {"300 K": 12, "600 K": 42, "900 K": 73}, "doping_at_that_power_factor_per_cm3": {"300 K": 1e+21, "600 K": 1e+21, "900 K": 1e+21}, "seebeck_coefficient_at_that_power_factor_microvolt_per_K": {"300 K": -56, "600 K": -105, "900 K": -143}, "with_a_coefficient_of_at_least_100_microvolt_per_K": {"highest_power_factor_over_relaxation_time_1e10_W_per_m_K2_s": {"300 K": 9.0}, "doping_at_that_power_factor_per_cm3": {"300 K": 2e+20}, "seebeck_coefficient_at_that_power_factor_microvolt_per_K": {"300 K": -100}}, "gap_of_these_bands_eV": 1.06}, "ground_state": {"method": "r²SCAN+rVV10", "program": "dft", "energy_above_hull_meV_per_atom": 2, "magnetic_order": "none"}, "notes_on_the_results": {"notes": ["The undoped crystal's own electrons and holes change the coefficient by 10 μV/K or more up to 10¹⁸ per cm³ at 900 K, and the second set's often at heavier doping and lower temperature too. Those values hang on the gap, and on giving electrons and holes the same relaxation time. r²SCAN usually makes a gap too narrow. HSE06 gives these bands a gap of 1.38 eV.", "The bands have a gap of 1.06 eV, against a gap of 1.09 eV without spin–orbit coupling.", "Within 0.3 eV of their bottom, the conduction bands have minima at a point near k = (0, 0, 0.05) (2 valleys) and at R (2 valleys, shared by 2 bands, 0.27 eV higher). Here k is in the reciprocal axes of the conventional cell. Valleys with a barrier of under 15 meV between them count as one.", "The undoped values hang on the gap, and the coefficient above all on the assumption that electrons and holes have the same relaxation time. At 600 K they hold only for a perfect crystal, since a real one's defects can outnumber so few carriers. At 600 K the coefficient can be tens of μV/K off, since the sums count no state over 18 kT from the Fermi level. At 300 K the gap is too wide for the sums to give them.", "The highest power factor is sought among the dopings of 10¹⁷ to 10²¹ per cm³ that give the coefficient the carriers' own sign, and leave the Fermi level within 0.5 eV of the gap. At 300, 600 and 900 K it is still rising at one of those limits. At 300 K its coefficient is under 100 μV/K in size, so the carriers' own conduction of heat would leave a poor thermoelectric.", "The remaining notes are on the crystal's structure and ground state.", "Only estimates put some other structures of this formula higher, so one may still be lower. They rest on stored DFT results in the DFT code's r²SCAN, shifted by a fit to the scale of the DFT code's r²SCAN+rVV10. Only the shift depends on structures that a learned potential relaxed."]}, "run_times": {"this_property": ["r²SCAN single point, 2 runs (8 atoms): 10 s (48 k-points) and 25 s (160 k-points) on 4 vCPUs.", "r²SCAN single point with band energies, 4 runs (8 atoms, 48 k-points): from 9 s (bands at 6 k-points) to 16 s (bands at 46 k-points) on 4 vCPUs (Intel Xeon), summing to 51 s.", "r²SCAN+SOC single point with band energies, 3 runs (8 atoms, 48 k-points): from 11 s (bands at 27 k-points) to 32 s (bands at 85 k-points) on 16 vCPUs (AMD EPYC), summing to 72 s.", "r²SCAN+SOC single point with band energies (8 atoms, 48 k-points, bands at 6 k-points): 38 s on 4 vCPUs (AMD EPYC).", "BoltzTraP2, band interpolation and Boltzmann transport (8 atoms, 18 bands, 171 irreducible k-points): 7 s on 4 vCPUs (Intel Xeon).", "BoltzTraP2, band interpolation and search for valleys (8 atoms, 18 bands, 171 irreducible k-points): 7 s on 4 vCPUs (Intel Xeon).", "Together these used 28 vCPU-minutes."]}}